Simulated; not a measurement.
{"formula": "Tl3MnPu2Se6", "space_group": "C2/m", "property": "magnetic ground state among collinear orders", "method": {"name": "r²SCAN+rVV10", "program": "dft", "known_error": "On compounds of Ce, Yb and the actinides in our tests, it told rightly whether a magnet has a net moment or is an antiferromagnet in 29 of 41, and gave moments to 30 of 43 that have no magnetic order."}, "notes": ["The moments are spins alone, and a site's is that within a sphere whose radius is about 0.4 of its atom's shortest bond.", "A label such as Se1 counts that element's sites, in the structure's order.", "The values with spin–orbit coupling rest on a further run, with no atom moved and the spins started along c. All the others leave it out. A small change in an actinide's spin doesn't show that the coupling matters little.", "The polarisation is averaged over about 0.1 eV.", "A partly filled 5f shell has several states in r²SCAN, and a calculation can end in one that is up to 0.1 eV per atom above the lowest, with another gap and another ranking of the magnetic orders.", "The moments on plutonium are the spins alone, without the orbital moment, which opposes the spin and is usually as large or larger. The real moments on plutonium, and their order, may be quite different, or they may vanish. With five 5f electrons plutonium's real moment is about 1 μB at most, and with six it is zero, so a larger spin here doesn't mean a larger real moment.", "Without a U, r²SCAN+rVV10 can turn an insulating sulfide or selenide with moments into a metal, as r²SCAN did GaV₄S₈ in our tests, though most such metals had no gap in HSE06 either.", "r²SCAN+rVV10 can give a metal moments that are too large, or that the real one lacks, and can choose the wrong order."], "caution": "Some of these results are doubtful; see the notes after them.", "structure": {"cell": {"a": 7.076, "b": 12.367, "c": 8.013, "beta": 107.6}, "sites": [["Tl", "2a", 0, 0, 0], ["Tl", "4g", 0, 0.3293, 0], ["Mn", "2d", 0, 0.5, 0.5], ["Pu", "4h", 0, 0.1657, 0.5], ["Se", "4i", 0.2454, 0, 0.7081], ["Se", "8j", 0.2269, 0.3402, 0.6997]], "relaxed_in": "r²SCAN+rVV10", "starting_structure": "a calculated one from the Alexandria database"}, "values": {"magnetic_order": "ferromagnetic", "kind_of_order_is_decided_in_this_method": false, "net_moment_μB_per_formula_unit": 14.0, "magnetisation_T": 0.49, "site_moments_μB": {"Mn": 4.39, "Pu": 4.58, "Se1": -0.05, "Se2": -0.08}, "spin_polarisation_at_fermi_level_percent": 100, "whole_band_gap_of_the_insulating_spin_eV": 1.69, "with_spin_orbit": {"sizes_of_spin_moments_μB": {"Mn": 4.4, "Pu": 4.38}, "net_spin_moment_μB_per_formula_unit": 13.71}, "without_it_on_the_same_k_points": {"sizes_of_spin_moments_μB": {"Mn": 4.39, "Pu": 4.59}, "net_spin_moment_μB_per_formula_unit": 14.0}, "list_of_orders": [{"order": "parallel spins", "energy_meV_per_magnetic_atom": 0}, {"order": "spins opposed in none of the Mn–Pu pairs at 4.09 Å, none of the Pu–Pu pairs at 4.10 Å, none of the Mn–Pu pairs at 4.13 Å and all at 7.99 Å", "energy_meV_per_magnetic_atom": 2.2}, {"order": "spins opposed in half of the Mn–Pu pairs at 4.09 Å, 2/3 of the Pu–Pu pairs at 4.10 Å, none of the Mn–Pu pairs at 4.13 Å and half at 7.99 Å", "energy_meV_per_magnetic_atom": 7.4}, {"order": "spins opposed in all of the Mn–Pu pairs at 4.09 Å, none of the Pu–Pu pairs at 4.10 Å, all of the Mn–Pu pairs at 4.13 Å and none at 7.99 Å", "energy_meV_per_magnetic_atom": 18.8}, {"order": "Mn opposed to Pu (spins opposed in all of the Mn–Pu pairs at 4.09 Å, none of the Pu–Pu pairs at 4.10 Å, all of the Mn–Pu pairs at 4.13 Å and all at 7.99 Å)", "energy_meV_per_magnetic_atom": 27}]}, "ground_state": {"method": "r²SCAN+rVV10", "program": "dft", "energy_above_hull_meV_per_atom": 19}, "notes_on_the_results": {"notes": ["By their coarse meshes of k-points, the list's energies can be several meV off.", "The magnetic order is undecided, since the lowest states are too close to rank with confidence. One of them has opposed spins and no net moment, and the values are for another.", "This is the lowest state found from 12 collinear starts. The list's distances and energies, per Mn or Pu atom, are from rougher runs with fewer k-points, on the structure relaxed from parallel spins. With the full k-points, and relaxed only where that promised a gain, the best other state lies 2.4 meV per Mn or Pu atom higher. The list leaves out further states, from +15.5 up.", "It is a half-metal, with its gap in the minority spin. r²SCAN puts the filled 5f levels of plutonium too high and the empty ones too low, which can close a gap, and then makes its magnetic order and spin polarisation unreliable.", "Spin–orbit coupling takes the ground state's density of states at the Fermi level from 0.27 to 0.42 per eV per atom."]}}